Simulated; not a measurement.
{"formula": "Mg2CdZnO4", "space_group": "I-42m", "property": "point defect", "of": {"defect": "O vacancy"}, "method": {"name": "r²SCAN supercell at one k-point, searched from several starting structures in PBEsol, corrected for its size, and set against HSE06's band edges", "program": "VASP 6.6.1, with our DFT code for the band edges and the permittivity, and pydefect 0.10.1 for the correction", "known_error": "Seven anion vacancies' levels were 0.6 eV from measured ones on average; formation energies were 0.5 eV off for Schottky and Frenkel pairs, nearly all in halides, and a like calculation of neutral oxygen vacancies was 0.8 eV off."}, "notes": ["Charges from +2 to 0 were calculated, in a supercell of 80 atoms whose images lie 10.4 Å apart. There, at one mean-value k-point, away from Γ, VASP relaxed seven defect structures with PBEsol, and then, with r²SCAN, the best at each charge that the defect held. A relaxation stops, often at its first step in the second functional, once it is predicted to gain under 4 meV more in the first or 8 meV in the second, and that gain is counted. One that runs out of steps may have up to 50 meV left. The size correction (after Kumagai and Oba) uses a static permittivity of 7.2 to 7.5 by axis.", "The remaining notes are on the crystal's structure and ground state.", "The gap of an oxide of Zn, Cd, In or tetravalent Sn in r²SCAN is often half the real one."], "caution": "Some of these results are doubtful; see the notes after them.", "values": {"host_band_gap_eV": 2.99, "stable_charges": [2, 1, 0], "further_charges_may_be_stable": true, "transition_levels": [{"charges": "+2/+1", "above_valence_band_eV": 1.53, "below_conduction_band_eV": 1.45}, {"charges": "+1/0", "above_valence_band_eV": 1.74, "below_conduction_band_eV": 1.25}], "formation_energy_with_fermi_level_at_valence_band_top_eV": {"+2": -1.45, "+1": 0.09, "0": 1.83}, "formation_energy_with_fermi_level_in_mid_gap_eV": 1.54, "growth_for_these_energies": {"favours_the_defect": "most", "chemical_potentials_from_elements_at_0_K_eV": {"O": -2.51}, "in_equilibrium_with": ["the phases into which the crystal would decompose, in its place", "elemental Cd", "solid CdO from the Materials Project"]}, "opposite_growth": {"chemical_potentials_from_elements_at_0_K_eV": {"O": -1.1}, "in_equilibrium_with": ["the phases into which the crystal would decompose, in its place", "O₂ gas at 1000 K and 1 bar"], "adds_to_formation_energy_eV": 1.41}, "unpaired_electrons": {"+2": 0, "+1": 1, "0": 0}, "capture_of_a_carrier": {"charge_before": 1, "captures": "hole", "zero_phonon_line_eV": 1.53, "relaxation_energy_eV": 0.94, "mean_phonon_energy_meV": 33, "huang_rhys_factor": 28.2, "classical_barrier_to_nonradiative_capture_eV": 0.09, "emission_peak_if_radiative_eV": 0.59, "emission_width_at_300_K_eV": 0.55}}, "structure": {"cell": {"a": 4.707, "c": 9.241}, "sites": [["Mg", "4d", 0, 0.5, 0.25], ["Cd", "2a", 0, 0, 0], ["Zn", "2b", 0, 0, 0.5], ["O", "8i", 0.2304, 0.2304, 0.3649]], "relaxed_in": "r²SCAN", "starting_structure": "a calculated one from the Alexandria database"}, "ground_state": {"method": "r²SCAN", "program": "our DFT code", "energy_above_hull_meV_per_atom": 99, "magnetic_order": "none"}, "notes_on_the_results": {"notes": ["Aligned by the mean electrostatic potential, HSE06's valence-band top lies 0.83 eV below r²SCAN's, and its conduction-band bottom 0.26 eV above r²SCAN's, whose gap is 1.90 eV with the supercell's settings. Unless it is said below, a deep level stays put while those edges move, so its depth changes by that edge's shift.", "At a charge of +2, its 2 nearest Mg (at first 1.98 Å away) move about 0.45 Å outwards, its nearest Zn (at first 1.98 Å away) moves about 0.45 Å outwards, and its nearest Cd (at first 2.19 Å away) moves about 0.35 Å outwards. At a charge of +1, with one unpaired electron, its 2 nearest Mg (at first 1.98 Å away) move about 0.25 Å outwards, its nearest Zn (at first 1.98 Å away) moves about 0.2 Å outwards, and its nearest Cd (at first 2.19 Å away) moves about 0.2 Å inwards. At a charge of 0, its 2 nearest Mg (at first 1.98 Å away) move about 0.1 Å outwards, its nearest Zn (at first 1.98 Å away) moves about 0.15 Å inwards, and its nearest Cd (at first 2.19 Å away) moves about 0.45 Å inwards.", "These energies put the crystal 99 meV per atom above its competing phases of other formulas, so it is taken as level with them, which narrows the chemical potentials' range or fixes them.", "At a charge of +1 the defect can capture a hole from the valence-band top, which frees 1.53 eV. The atoms then move, by 6.4 amu^½ Å in mass-weighted distance, and give 0.94 eV to phonons, so the emission peaks at 0.59 eV. Of that relaxation, 0.25 eV is the correction for the cell's size, mostly for the ions' polarisation beyond it. The motion and its forces are only those within the cell. By the forces that set off that motion, the phonons' mean energy is 33 meV, and so the Huang–Rhys factor is 28. That makes the band 0.42 eV wide at half its height in the cold, and 0.55 eV at 300 K. The two states' parabolas cross 0.09 eV up, which is the classical barrier to capture without light. Any error in HSE06's gap passes into these energies. Stiff modes rule the phonons' mean energy, so the Huang–Rhys factor is a lower bound. In our tests in GaN, this method's emission peaks were 0.15 to 0.9 eV too low.", "No run was made at a negative charge, since the search stops where PBEsol shows no level of the defect's own for more electrons, so such a state isn't ruled out.", "O₂ is taken as no richer than at 1000 K and 1 bar, and all else is at 0 K. With the Fermi level less than 0.72 eV above the valence-band top its energy is below zero, so it would form until it had pushed the Fermi level back. No growth is in equilibrium with so unstable a crystal. Its own atoms' chemical potentials are on average 0.10 eV higher than those that are used, and one element's may be many times that, which would shift the formation energies, but not the levels.", "The charge +1 is stable by only 0.10 eV, which is within this method's error, so it may not be stable at all. HSE06 often makes so wide a gap too narrow, by a few tenths of an eV or, in the widest, by over 2 eV, so levels may lie further from one edge or both than is given, and one just inside the true gap may be missed. The edges' error also passes into the formation energies of charged states, and of those with a shallow or localised carrier."]}, "run_times": {"this_property": ["Our DFT code, r²SCAN single point (8 atoms, 5×5×5 k-mesh): 4 s on 4 vCPUs (AMD EPYC 9R45).", "Our DFT code, HSE06 single point with band energies (8 atoms, 5×5×5 k-mesh, bands at 1 k-point): 26 s on 16 vCPUs (Intel Xeon).", "Our DFT code, r²SCAN single point with band energies (8 atoms, 6×6×6 k-mesh, bands at 4 k-points): 7 s on 4 vCPUs (Intel Xeon).", "Our DFT code, r²SCAN DFPT Γ-point phonons, permittivity and Born charges with their ground state (8 atoms, 128 k-points, further k-points of its own for the field's response): 39 s on 4 vCPUs (AMD EPYC).", "pydefect, finite-size charge corrections, 8 runs: 1 to 2 s each on 4 vCPUs (AMD EPYC), summing to 15 s.", "Its runs, timed or not, include those on the perfect crystal, and any on an element, but not those behind its hull of competing phases."]}}